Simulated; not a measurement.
{"formula": "TbTiSi", "space_group": "P4/nmm", "property": "electric field gradients and quadrupole couplings", "method": {"name": "r²SCAN", "program": "our DFT code", "known_error": "In our tests on 74 crystals, none a known magnet or with a U, 83 quadrupole couplings lay typically 10% from the measured ones, but small ones can be far off, and in four salts with nearly degenerate d orbitals Fe's Mössbauer splittings were mostly 1.6 to 3 times too large."}, "notes": ["The gradients are for atoms at rest. Vzz is the tensor's principal value of largest size. A coupling is the size of eQVzz/h, for the isotope's tabulated quadrupole moment Q (Stone, IAEA, INDC(NDS)-0833, 2021).", "In our tests on five metals of lanthanides with 4f in the core, each relaxed in both codes, our DFT code's and VASP's gradients at atoms other than the lanthanide and Pt differed by up to a quarter, and small ones and their asymmetries by more.", "Any hyperfine field from the 4f moments of Tb is left out.", "The remaining notes are on the crystal's structure and ground state.", "Tb is calculated as trivalent, with its 4f electrons held in the core, so their moment and levels are left out. Its PAW file is pslibrary's, regenerated with an added f projector that was set by agreement with VASP.", "r²SCAN can give a metal moments that are too large, or that the real one lacks, and can choose the wrong order."], "caution": "Some of these results are doubtful; see the notes after them.", "structure": {"origin_choice": 2, "cell": {"a": 4.021, "c": 7.707}, "sites": [["Tb", "2c", 0.25, 0.25, 0.3487], ["Ti", "2a", 0.75, 0.25, 0], ["Si", "2c", 0.25, 0.25, 0.7658]], "relaxed_in": "r²SCAN", "starting_structure": "a measured one from the Crystallography Open Database"}, "values": {"sites": {"Tb": {"Vzz_1e21_V_per_m2": null}, "Ti": {"Vzz_1e21_V_per_m2": -0.98, "asymmetry": 0.03, "Vzz_axis": "along c", "isotope": "49Ti", "quadrupole_coupling_size_MHz": 5.86, "highest_NQR_line_MHz": 1.25}, "Si": {"Vzz_1e21_V_per_m2": 0.61, "asymmetry": 0.0}}}, "ground_state": {"method": "r²SCAN", "program": "our DFT code", "energy_above_hull_meV_per_atom": 0, "magnetic_order_without_4f_moments": "ferrimagnetic"}, "notes_on_the_results": {"notes": ["In 10²¹ V/m², Vzz comes out as −5.74 (asymmetry 0.00) at Tb. That isn't given as a value, since the 4f electrons are frozen as a round shell, which leaves out their own gradient.", "At Si, a coarser mesh of k-points may change the gradient by up to a quarter, or by 0.04 × 10²¹ V/m² where it is small.", "The gradients are those of the magnetic state, whose order, uneven filling of the orbitals or slight distortion can give a site a gradient or an asymmetry that the structure's symmetry forbids. Where it makes a site's atoms differ, the largest is given. Vzz runs from −5.74 to −5.11 at Tb and from +0.46 to +0.61 at Si. An NQR line leaves out the hyperfine field of that order, which would split it."]}, "run_times": {"this_property": ["Our DFT code, r²SCAN single point with electric field gradients, 2 runs (24 atoms, spin-polarised): 78 s (196 k-points) and 1.8 min (484 k-points) on 16 vCPUs (AMD EPYC)."]}}